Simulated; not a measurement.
{"series": "Responses to fields and strains: Hf0.5Zr0.5O2 with 4 Gd on cation sites and 2 anion vacancies, in a cell of 32 formula units, as a (111) film", "what_changes": "the strain", "about": "These values are gathered from the members' own records, and the series may have further members that aren't given here. A pair of members is compared in the methods that have both. The methods disagree on it if two put it in opposite orders, each by more than any stated margin, and it's otherwise too close to tell if one is within that margin. Signs are counted likewise. A percentage is null where the mean size is within the margin. Agreement between methods doesn't show that they're right.", "quantities": [{"quantity": "the polar phase's static permittivity normal to the film", "methods_and_checks": ["DFT, for one domain at 0 K, from structures that the learned potential PET-MAD proposed. Each functional has its own relaxations. Against measurements, the static permittivity of stress-free cells in r²SCAN+rVV10 had errors of −31 to +145% (8 values) in HfO2 and its alloys and −11 to +27% (6 values) in ZrO2 and its alloys."], "members": [{"member": "-2%", "r²SCAN+rVV10": 23.8, "r²SCAN": 24.5, "PBEsol": 25.2, "LDA": 24.0}, {"member": "0%", "r²SCAN+rVV10": 23.9, "r²SCAN": 24.4, "PBEsol": 25.4, "LDA": 25.2}, {"member": "2%", "note": "In every method the polar cell lies 28 to 30% of the way from the pure phase to the tetragonal phase, so its piezoelectric constants can be far from an undistorted one's. The polar phase's ions don't respond linearly to fields of ±1 MV/cm in r²SCAN+rVV10, so its linear values may hold only for much smaller ones.", "r²SCAN+rVV10": 30.4, "r²SCAN": 33.6, "PBEsol": 35.5}], "agreement": {"margin": 0.3, "all methods": {"on_each_member's_sign": {"agree": 3, "disagree": 0}, "on_each_pair's_order": {"agree": 2, "disagree": 0, "too_close_to_tell": 1}}, "r²SCAN against r²SCAN+rVV10": {"on_each_member's_sign": {"agree": 3, "disagree": 0}, "on_each_pair's_order": {"agree": 2, "disagree": 0, "too_close_to_tell": 1}, "mean_difference": 1.47, "mean_absolute_difference_as_percent_of_the_mean_size": 5.6, "mean_absolute_difference_in_changes_between_members_as_percent_of_their_mean_size": 40.9}, "PBEsol against r²SCAN+rVV10": {"on_each_member's_sign": {"agree": 3, "disagree": 0}, "on_each_pair's_order": {"agree": 2, "disagree": 0, "too_close_to_tell": 1}, "mean_difference": 2.67, "mean_absolute_difference_as_percent_of_the_mean_size": 10.2, "mean_absolute_difference_in_changes_between_members_as_percent_of_their_mean_size": 56.1}, "LDA against r²SCAN+rVV10": {"on_each_member's_sign": {"agree": 2, "disagree": 0}, "on_each_pair's_order": {"agree": 0, "disagree": 0, "too_close_to_tell": 1}, "mean_absolute_difference_as_percent_of_the_mean_size": 3.1, "mean_absolute_difference_in_changes_between_members_as_percent_of_their_mean_size": null}}}, {"quantity": "the polar phase's e33, in C/m²", "methods_and_checks": ["DFT, for one domain at 0 K, from structures that the learned potential PET-MAD proposed. Each functional has its own relaxations. Signs are for an axis along the polarisation, as counted from the fluorite structure. This quantity wasn't checked against measurements in HfO2 or ZrO2."], "members": [{"member": "-2%", "r²SCAN": -0.98, "PBEsol": -1.1, "LDA": -1.35}, {"member": "0%", "r²SCAN": -0.58, "PBEsol": -0.63, "LDA": -0.83}, {"member": "2%", "note": "In every method the polar cell lies 28 to 30% of the way from the pure phase to the tetragonal phase, so its piezoelectric constants can be far from an undistorted one's. The polar phase's ions don't respond linearly to fields of ±1 MV/cm in r²SCAN+rVV10, so its linear values may hold only for much smaller ones.", "r²SCAN": -0.58, "PBEsol": -0.17}]}, {"quantity": "the polar phase's d33 with its plane clamped, in pm/V", "methods_and_checks": ["DFT, for one domain at 0 K, from structures that the learned potential PET-MAD proposed. Each functional has its own relaxations. Signs are for an axis along the polarisation, as counted from the fluorite structure. This quantity wasn't checked against measurements in HfO2 or ZrO2."], "members": [{"member": "-2%", "r²SCAN": -2.94, "PBEsol": -2.67, "LDA": -2.3}, {"member": "0%", "r²SCAN": -0.7, "PBEsol": -0.07, "LDA": 1.48}, {"member": "2%", "note": "In every method the polar cell lies 28 to 30% of the way from the pure phase to the tetragonal phase, so its piezoelectric constants can be far from an undistorted one's. The polar phase's ions don't respond linearly to fields of ±1 MV/cm in r²SCAN+rVV10, so its linear values may hold only for much smaller ones.", "r²SCAN": 9.49, "PBEsol": 8.01}]}, {"quantity": "the tetragonal phase's static permittivity normal to the film, with its fourfold axis at about 55° to the film's normal", "methods_and_checks": ["DFT, for one domain at 0 K, from structures that the learned potential PET-MAD proposed. Each functional has its own relaxations. Against measurements, the static permittivity of stress-free cells in r²SCAN+rVV10 had errors of −31 to +145% (8 values) in HfO2 and its alloys and −11 to +27% (6 values) in ZrO2 and its alloys."], "members": [{"member": "-2%", "note": "In r²SCAN+rVV10 it's nearer to the cubic phase than to the tetragonal one. In every method the tetragonal cell has distorted with the cell's own period, and only 52 to 62% of the Hf and Zr that could have eight bonds keep them. That can halve its permittivity.", "r²SCAN+rVV10": 30.5, "r²SCAN": 32.4, "PBEsol": 32.4, "LDA": 29.4}, {"member": "0%", "note": "In r²SCAN+rVV10 it's nearer to the cubic phase than to the tetragonal one. In every method the tetragonal cell has distorted with the cell's own period, and only 48 to 62% of the Hf and Zr that could have eight bonds keep them. That can halve its permittivity.", "r²SCAN+rVV10": 27.0, "r²SCAN": 27.9, "PBEsol": 28.6, "LDA": 26.5}, {"member": "2%", "note": "In every method the tetragonal cell has distorted with the cell's own period, and only 24 to 33% of the Hf and Zr that could have eight bonds keep them. That can halve its permittivity. The tetragonal phase's ions don't respond linearly to fields of ±1 MV/cm in r²SCAN+rVV10, so its linear values may hold only for much smaller ones.", "r²SCAN+rVV10": 25.5, "r²SCAN": 27.3, "PBEsol": 28.9, "LDA": 27.3}], "agreement": {"margin": 0.3, "all methods": {"on_each_member's_sign": {"agree": 3, "disagree": 0}, "on_each_pair's_order": {"agree": 2, "disagree": 1}}, "r²SCAN against r²SCAN+rVV10": {"on_each_member's_sign": {"agree": 3, "disagree": 0}, "on_each_pair's_order": {"agree": 3, "disagree": 0}, "mean_difference": 1.53, "mean_absolute_difference_as_percent_of_the_mean_size": 5.5, "mean_absolute_difference_in_changes_between_members_as_percent_of_their_mean_size": 20.0}, "PBEsol against r²SCAN+rVV10": {"on_each_member's_sign": {"agree": 3, "disagree": 0}, "on_each_pair's_order": {"agree": 2, "disagree": 0, "too_close_to_tell": 1}, "mean_difference": 2.3, "mean_absolute_difference_as_percent_of_the_mean_size": 8.3, "mean_absolute_difference_in_changes_between_members_as_percent_of_their_mean_size": 36.0}, "LDA against r²SCAN+rVV10": {"on_each_member's_sign": {"agree": 3, "disagree": 0}, "on_each_pair's_order": {"agree": 2, "disagree": 1}, "mean_difference": 0.0667, "mean_absolute_difference_as_percent_of_the_mean_size": 4.1, "mean_absolute_difference_in_changes_between_members_as_percent_of_their_mean_size": 58.0}}}]}